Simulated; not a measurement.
{"formula": "C32H36Br2N4", "space_group": "P-1", "property": "spin–orbit splittings at the band edges", "method": {"name": "r²SCAN with spin–orbit coupling", "program": "dft", "known_error": "In our tests on 11 semiconductors with no atom heavier than tellurium, r²SCAN's split-off energies were typically 5% under the measured ones (in Carrier and Wei, arXiv:cond-mat/0403409), while its gaps are usually too narrow, and its spin splittings have had only one test against measurement (Sakano et al., arXiv:1205.3005)."}, "notes": ["The bands, and so the gap, were made self-consistent with spin–orbit coupling, with no atom moved.", "The crystal has an inversion, which with time reversal keeps every level twofold, so no band's spins are split.", "Coordinates of k are in the reciprocal axes of the conventional cell."], "caution": "The crystal's structure or ground state is in some doubt; see the notes after the results.", "values": {"r²SCAN_gap_without_the_coupling_eV": 1.23, "r²SCAN_gap_with_the_coupling_eV": 1.23, "valence_top_at": "zone-boundary point k = (0, 0.5, 0)", "conduction_bottom_at": "zone-boundary point k = (0.5, 0, 0)", "valence_spin_splitting_meV": 0, "valence_spin_splitting_coefficient_α_eV_Å": 0, "conduction_spin_splitting_meV": 0, "conduction_spin_splitting_coefficient_α_eV_Å": 0}, "structure": {"cell": {"a": 5.19, "b": 10.454, "c": 12.898, "alpha": 72.72, "beta": 83.3, "gamma": 81.1}, "sites": [["C", "2i", 0.0302, 0.0906, 0.2368], ["C", "2i", 0.0539, 0.2982, 0.6306], ["C", "2i", 0.0688, 0.2393, 0.5422], ["C", "2i", 0.0656, 0.1232, 0.3357], ["C", "2i", 0.099, 0.705, 0.9192], ["C", "2i", 0.1037, 0.778, 0.628], ["C", "2i", 0.1032, 0.7273, 0.5402], ["C", "2i", 0.1191, 0.5513, 0.2492], ["C", "2i", 0.1528, 0.5942, 0.3492], ["C", "2i", 0.1591, 0.2823, 0.013], ["C", "2i", 0.1692, 0.8411, 0.8428], ["C", "2i", 0.2278, 0.9892, 0.2316], ["C", "2i", 0.2584, 0.2322, 0.6931], ["C", "2i", 0.3431, 0.4478, 0.2281], ["C", "2i", 0.3795, 0.9616, 0.3245], ["C", "2i", 0.3996, 0.1335, 0.6447], ["H", "2i", 0.0667, 0.4903, 0.7401], ["H", "2i", 0.0915, 0.6361, 0.8703], ["H", "2i", 0.1064, 0.6404, 0.1785], ["H", "2i", 0.1533, 0.2167, 0.9615], ["H", "2i", 0.1606, 0.5054, 0.421], ["H", "2i", 0.1909, 0.9084, 0.8912], ["H", "2i", 0.2037, 0.3808, 0.9605], ["H", "2i", 0.2627, 0.6489, 0.5333], ["H", "2i", 0.2582, 0.6597, 0.9728], ["H", "2i", 0.2638, 0.7325, 0.6792], ["H", "2i", 0.303, 0.2486, 0.7673], ["H", "2i", 0.3206, 0.238, 0.0651], ["H", "2i", 0.3232, 0.4201, 0.1544], ["H", "2i", 0.3442, 0.6305, 0.34], ["H", "2i", 0.3596, 0.8246, 0.7991], ["H", "2i", 0.3267, 0.0844, 0.499], ["H", "2i", 0.3507, 0.3555, 0.2961], ["H", "2i", 0.47, 0.5121, 0.7819], ["N", "2i", 0.2803, 0.1423, 0.554], ["N", "2i", 0.2772, 0.0453, 0.3852], ["Br", "2i", 0.29, 0.9066, 0.1186]], "relaxed_in": "r²SCAN+rVV10", "starting_structure": "a measured one from the Crystallography Open Database"}, "ground_state": {"method": "r²SCAN+rVV10", "program": "dft", "energy_above_hull_meV_per_atom": 172, "magnetic_order": "none"}, "notes_on_the_results": {"notes": ["Without the coupling, neither edge is a threefold level that lies clear of the other bands, so no split-off energy is given.", "The remaining notes are on the crystal's structure and ground state.", "In our tests on crystals of molecules, so narrow a gap in r²SCAN+rVV10 was typically 25 to 40% narrower than HSE06's, which may itself be too narrow."]}, "run_times": {"this_property": ["r²SCAN single point, 2 runs (74 atoms): 7 s (16 k-points) and 40 s (72 k-points) on 16 vCPUs.", "r²SCAN single point with band energies, 2 runs (74 atoms, 16 k-points): 18 s (bands at 82 k-points) and 22 s (bands at 29 k-points) on 16 vCPUs.", "r²SCAN+SOC single point with band energies (74 atoms, 16 k-points, with a search for the band edges over many further k-points): 41 s on 16 vCPUs (Intel Xeon).", "Together these used 34 vCPU-minutes."]}}